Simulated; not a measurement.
{"formula": "CuS", "space_group": "P6_3/mmc", "property": "relaxed structure and ground state", "method": {"name": "MS2", "program": "VASP 6.6.1", "in_general": "The crystal is relaxed with density functional theory in VASP, a plane-wave PAW code, using MS2, a meta-GGA functional, with spin. DFT starts from a learned potential's guess (PET-MAD or PET-OMat) where that lies near the starting structure, and from the starting structure too where the guess goes far. A few collinear magnetic orders are tried wherever a moment survives, and the relaxation keeps the starting symmetry unless such an order lowers it. All this is at 0 K, for perfectly ordered crystals, without zero-point energy, spin–orbit coupling, a Hubbard U or long-range dispersion forces. VASP gives the energies, forces and stresses, and our own optimiser moves the atoms and the cell, with the stress corrected for the finite cutoff. In our tests, runs on one structure settled in states up to 0.17 eV per atom apart, and volumes were up to 8% too small."}, "values": {"volume_Å3_per_atom": 16.78, "density_g_per_cm3": 4.73, "formation_energy_eV_per_atom": -0.111, "band_gap_eV": 0.0, "magnetic_order": "none"}, "structure": {"cell": {"a": 3.777, "c": 16.303}, "sites": [["Cu", "2c", "1/3", "2/3", 0.25], ["Cu", "4f", "1/3", "2/3", 0.6071], ["S", "2d", "1/3", "2/3", 0.75], ["S", "4e", 0, 0, 0.0643]], "relaxed_in": "MS2", "starting_structure": "a measured one from the Crystallography Open Database", "before_relaxation": {"space_group": "P6_3/mmc", "cell": {"a": 3.796, "c": 16.382}, "sites": [["Cu", "2c", "1/3", "2/3", 0.25], ["Cu", "4f", "1/3", "2/3", 0.6072], ["S", "2d", "1/3", "2/3", 0.75], ["S", "4e", 0, 0, 0.0637]]}}, "measured": ["Measured at an unlisted temperature: a = 3.796 Å and c = 16.382 Å (Ohmasa et al., Mineralogical Journal, 1977; COD 9009723). The relaxed volume is 1.5% smaller. In the measured cell, the relaxed fractional coordinates put every atom within 0.01 Å of its measured place."], "notes_on_the_results": {"notes": ["Relaxed CuS: space group P6_3/mmc, 12 atoms in the primitive cell, 16.78 Å³ per atom, 4.73 g/cm³", "Neighbours: Cu1 has 3 S at 2.18 Å [CuS₃ trigonal plane]. Cu2 has 4 S (3 at 2.29 and 1 at 2.33 Å) [CuS₄ tetrahedron]. S1 has 5 Cu (3 at 2.18 and 2 at 2.33 Å). S2 has 1 S at 2.10 Å and 3 Cu at 2.29 Å. The shortest Cu–Cu distance is 3.19 Å.", "Formation energy: −0.111 eV per atom, from fcc Cu (space group Fm-3m) and orthorhombic S₈ (space group Fddd).", "Magnetism: no moments. No lower state came from starting with parallel spins.", "Band gap (MS2): none, so it is a metal. Its electrons could fill whole bands, but these overlap the next by at least 1.66 eV. The density of states at the Fermi level, averaged over about 0.1 eV, is 0.29 per eV per atom."]}, "run_times": {"this_calculation": ["VASP, MS2 single point, 3 runs (12 atoms, light settings): from 3.0 min (162 k-points) to 6.7 min (162 k-points, spin-polarised) on 4 vCPUs (Intel Xeon), summing to 13 min.", "VASP, MS2 single point (12 atoms, 363 k-points): 3.2 min on 16 vCPUs (Intel Xeon).", "The learned potential PET-OMat, finite-difference Hessian to precondition DFT's relaxation (12 atoms): 10 s on 4 vCPUs (Intel Xeon).", "VASP, MS2 relaxation (12 atoms, 128 k-points, 4 steps): 7.5 min on 16 vCPUs (Intel Xeon).", "VASP, MS2 single point with band energies (12 atoms, 363 k-points, bands at 78 k-points): 5.7 min on 16 vCPUs (Intel Xeon).", "Together these used 5.3 vCPU-hours."]}}